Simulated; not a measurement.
{"series": "Permittivity and gap: rutile TiO₂ with 1 Ca for Ti in 16 formula units, made neutral, in the lowest arrangement found, stress-free", "what_changes": "what makes it neutral", "about": "These values are gathered from the members' own records, and the series may have further members that aren't given here. A pair of members is compared in the methods that have both. The methods disagree on it if two put it in opposite orders, each by more than any stated margin, and it's otherwise too close to tell if one is within that margin. Signs are counted likewise. A percentage is null where the mean size is within the margin. Agreement between methods doesn't show that they're right.", "quantities": [{"quantity": "1000 over the mean static permittivity", "methods_and_checks": ["DFT in VASP at 0 K, in small ordered cells, from structures that the learned potential PET-MAD proposed. Each functional has its own relaxations. A ferroelectric cell's permittivity is that of one frozen domain. So a dopant or strain that makes it more polar can lower it here, and yet raise it at room temperature, by bringing the Curie point nearer. No such permittivity has a check against measurements. Of the checks against measurements that bear on such cells, r²SCAN+rVV10 passed 1 and missed 3, as the members' records say. It missed the check of changes with doping and alloying. A doped cell is one arrangement in one shape of cell, either of which can decide the sign of a change. Undoped rutile TiO₂ is much too soft here. Its permittivity in r²SCAN+rVV10 is about 270 along a and 440 along c, against a measured 90 and 167 at room temperature, and 115 and 251 at 4 K (Samara and Peercy). So it probably turns polar too readily with strain or dopants. In PBEsol even the stress-free crystal distorts, by its vibration at (½, ½, ¼), which the real one doesn't."], "members": [{"member": "1 O vacancy", "note": "By formal charges, its ions' shifts give a polarisation in µC/cm² of 10.1 in r²SCAN+rVV10, 14.1 in PBEsol and 9.8 in the LDA. The rutile cell ends in another form in PBEsol than in r²SCAN+rVV10 and the LDA, so their values are for different structures, in which some distances differ by about 1.2 Å or more, even at one volume. Its own record lists a doubt.", "r²SCAN+rVV10": 5.0, "PBEsol": 6.9, "LDA": 5.2}, {"member": "2 F for O", "note": "By formal charges, its ions' shifts give a polarisation in µC/cm² of 3.7 in r²SCAN+rVV10, 4.9 in PBEsol and 3.3 in the LDA. Its own record lists a doubt.", "r²SCAN+rVV10": 4.4, "PBEsol": 4.6, "LDA": 4.3}, {"member": "2 Ta for Ti", "note": "As the cell repeats, its added Ca and Ta atoms form endless rows of sites under 4.7 Å apart. By formal charges, its ions' shifts give a polarisation in µC/cm² of 7.5 in r²SCAN+rVV10, 10.2 in PBEsol and 4.1 in the LDA. Its own record lists a doubt.", "r²SCAN+rVV10": 5.8, "PBEsol": 5.1, "LDA": 3.6}, {"member": "2 interstitial H", "note": "By formal charges, its ions' shifts give a polarisation in µC/cm² of 5.4 in r²SCAN+rVV10, 6.4 in PBEsol and 4.4 in the LDA. Its own record lists a doubt.", "r²SCAN+rVV10": 8.2, "PBEsol": 7.0, "LDA": 9.1}], "agreement": {"margin": 0.3, "all methods": {"on_each_member's_sign": {"agree": 4, "disagree": 0}, "on_each_pair's_order": {"agree": 3, "disagree": 2, "too_close_to_tell": 1}}, "PBEsol against r²SCAN+rVV10": {"on_each_member's_sign": {"agree": 4, "disagree": 0}, "on_each_pair's_order": {"agree": 4, "disagree": 1, "too_close_to_tell": 1}, "mean_difference": 0.05, "mean_absolute_difference_as_percent_of_the_mean_size": 17.1, "mean_absolute_difference_in_changes_between_members_as_percent_of_their_mean_size": 83.6}, "LDA against r²SCAN+rVV10": {"on_each_member's_sign": {"agree": 4, "disagree": 0}, "on_each_pair's_order": {"agree": 4, "disagree": 2}, "mean_difference": -0.3, "mean_absolute_difference_as_percent_of_the_mean_size": 14.5, "mean_absolute_difference_in_changes_between_members_as_percent_of_their_mean_size": 78.7}}}, {"quantity": "the permittivity between fields of ±1 MV/cm along the most polarisable axis", "methods_and_checks": ["DFT in VASP at 0 K, in small ordered cells, from structures that the learned potential PET-MAD proposed. Each functional has its own relaxations. Of the checks against measurements that bear on such cells, r²SCAN+rVV10 passed none and missed 1, as the members' records say. A doped cell is one arrangement in one shape of cell, either of which can decide the sign of a change."], "members": [{"member": "1 O vacancy", "note": "The rutile cell ends in another form in PBEsol than in r²SCAN+rVV10 and the LDA, so their values are for different structures, in which some distances differ by about 1.2 Å or more, even at one volume. Its own record lists a doubt.", "r²SCAN+rVV10": 225.0, "PBEsol": 177.0, "LDA": 202.0}, {"member": "2 F for O", "note": "Its own record lists a doubt.", "r²SCAN+rVV10": 244.0, "PBEsol": 320.0, "LDA": 235.0}, {"member": "2 Ta for Ti", "note": "As the cell repeats, its added Ca and Ta atoms form endless rows of sites under 4.7 Å apart. Its own record lists a doubt.", "r²SCAN+rVV10": 284.0, "PBEsol": 379.0, "LDA": 248.0}, {"member": "2 interstitial H", "note": "Its own record lists a doubt.", "r²SCAN+rVV10": 153.0, "PBEsol": 190.0, "LDA": 139.0}], "agreement": {"margin": 7.4, "all methods": {"on_each_member's_sign": {"agree": 4, "disagree": 0}, "on_each_pair's_order": {"agree": 5, "disagree": 1}}, "PBEsol against r²SCAN+rVV10": {"on_each_member's_sign": {"agree": 4, "disagree": 0}, "on_each_pair's_order": {"agree": 5, "disagree": 1}, "mean_difference": 40.0, "mean_absolute_difference_as_percent_of_the_mean_size": 28.3, "mean_absolute_difference_in_changes_between_members_as_percent_of_their_mean_size": 113.6}, "LDA against r²SCAN+rVV10": {"on_each_member's_sign": {"agree": 4, "disagree": 0}, "on_each_pair's_order": {"agree": 6, "disagree": 0}, "mean_difference": -20.5, "mean_absolute_difference_as_percent_of_the_mean_size": 9.1, "mean_absolute_difference_in_changes_between_members_as_percent_of_their_mean_size": 21.8}}}, {"quantity": "the gap, in eV", "methods_and_checks": ["DFT in VASP at 0 K, in small ordered cells, from structures that the learned potential PET-MAD proposed. Each functional has its own relaxations, but for the hybrids and any G₀W₀, which are on the r²SCAN+rVV10 structures. Of the checks against measurements that bear on such cells, HSE06 passed 1 and missed none, as the members' records say. A doped cell is one arrangement in one shape of cell, either of which can decide the sign of a change."], "members": [{"member": "1 O vacancy", "note": "The rutile cell ends in another form in PBEsol than in r²SCAN+rVV10 and the LDA, so their values are for different structures, in which some distances differ by about 1.2 Å or more, even at one volume. Its own record lists a doubt.", "r²SCAN+rVV10": 2.36, "PBEsol": 2.04, "LDA": 1.96, "HSE06": 3.56, "dielectric-dependent hybrid": 3.3}, {"member": "2 F for O", "note": "Its own record lists a doubt.", "r²SCAN+rVV10": 2.32, "PBEsol": 1.99, "LDA": 1.91, "HSE06": 3.49, "dielectric-dependent hybrid": 3.25}, {"member": "2 Ta for Ti", "note": "As the cell repeats, its added Ca and Ta atoms form endless rows of sites under 4.7 Å apart. Its own record lists a doubt.", "r²SCAN+rVV10": 2.23, "PBEsol": 1.9, "LDA": 1.8, "HSE06": 3.4, "dielectric-dependent hybrid": 3.13}, {"member": "2 interstitial H", "note": "Its own record lists a doubt.", "r²SCAN+rVV10": 2.39, "PBEsol": 2.07, "LDA": 2.05, "HSE06": 3.58, "dielectric-dependent hybrid": 3.32}], "agreement": {"margin": 0.02, "all methods": {"on_each_member's_sign": {"agree": 4, "disagree": 0}, "on_each_pair's_order": {"agree": 5, "disagree": 0, "too_close_to_tell": 1}}, "PBEsol against r²SCAN+rVV10": {"on_each_member's_sign": {"agree": 4, "disagree": 0}, "on_each_pair's_order": {"agree": 6, "disagree": 0}, "mean_difference": -0.325, "mean_absolute_difference_as_percent_of_the_mean_size": 14.0, "mean_absolute_difference_in_changes_between_members_as_percent_of_their_mean_size": 7.7}, "LDA against r²SCAN+rVV10": {"on_each_member's_sign": {"agree": 4, "disagree": 0}, "on_each_pair's_order": {"agree": 6, "disagree": 0}, "mean_difference": -0.395, "mean_absolute_difference_as_percent_of_the_mean_size": 17.0, "mean_absolute_difference_in_changes_between_members_as_percent_of_their_mean_size": 53.8}, "HSE06 against r²SCAN+rVV10": {"on_each_member's_sign": {"agree": 4, "disagree": 0}, "on_each_pair's_order": {"agree": 5, "disagree": 0, "too_close_to_tell": 1}, "mean_difference": 1.18, "mean_absolute_difference_as_percent_of_the_mean_size": 50.9, "mean_absolute_difference_in_changes_between_members_as_percent_of_their_mean_size": 21.2}, "dielectric-dependent hybrid against r²SCAN+rVV10": {"on_each_member's_sign": {"agree": 4, "disagree": 0}, "on_each_pair's_order": {"agree": 5, "disagree": 0, "too_close_to_tell": 1}, "mean_difference": 0.925, "mean_absolute_difference_as_percent_of_the_mean_size": 39.8, "mean_absolute_difference_in_changes_between_members_as_percent_of_their_mean_size": 23.1}}}]}